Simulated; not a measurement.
{"formula": "Sb3AsSe6", "space_group": "P2_1/m", "property": "infrared spectrum", "method": {"name": "r²SCAN+rVV10, from the harmonic vibrations at Γ and the Born charges, with the response to a field in r²SCAN", "program": "dft", "known_error": "In our tests of r²SCAN on 200 measured infrared and Raman lines of 41 crystals, half of the frequencies were within 1.6% and nine in ten within 7%, soft ones worst, but no intensity was compared with a measurement."}, "notes": ["By symmetry, the optical modes are 20Ag + 10Bg, seen in Raman spectra alone; and 9Au + 18Bu, seen in infrared spectra alone.", "Only a few kinds of bond are examined in naming a mode's motion, so it may also stretch others.", "The lines are at their harmonic, transverse frequencies. Stability away from Γ wasn't calculated. Intensities are areas, averaged over directions and for a mole of the formula as it's written. A relative one has the largest as 100, and is null where symmetry forbids the line. Brackets give the direction of the field that is absorbed. Only the main shares of the kinetic energy are given.", "The values leave out spin–orbit coupling."], "caution": "Some of these results are doubtful; see the notes after them.", "values": {"infrared_active_lines": 27, "strongest_line_cm-1": null}, "structure": {"cell": {"a": 11.885, "b": 3.915, "c": 12.497, "beta": 106.19}, "sites": [["Sb", "2e", 0.0604, 0.25, 0.3418], ["Sb", "2e", 0.4304, 0.25, 0.8607], ["Sb", "2e", 0.645, 0.25, 0.5652], ["As", "2e", 0.8254, 0.25, 0.0534], ["Se", "2e", 0.0347, 0.25, 0.8815], ["Se", "2e", 0.2438, 0.25, 0.2669], ["Se", "2e", 0.3849, 0.25, 0.0552], ["Se", "2e", 0.4249, 0.25, 0.604], ["Se", "2e", 0.7478, 0.25, 0.2128], ["Se", "2e", 0.8666, 0.25, 0.5075]], "relaxed_in": "r²SCAN+rVV10", "starting_structure": "a calculated one from the Alexandria database"}, "ground_state": {"method": "r²SCAN+rVV10", "program": "dft", "energy_above_hull_meV_per_atom": 44, "magnetic_order": "none"}, "notes_on_the_results": {"notes": ["In r²SCAN+rVV10 the gap is only 0.14 eV, under the 0.3 eV that we ask of an infrared spectrum. So the spectrum's numbers are only as calculated, and none but the number of lines counts as a value.", "The Born charges, as means over directions and each element's atoms, are 4.46 for Sb, 3.33 for As and −2.78 for Se. A line's dipole needn't follow from the mean Born charges, since their principal values run from 1.78 to 6.87 for Sb, from 0.14 to 6.16 for As and from −6.02 to −0.17 for Se.", "The lowest vibration at Γ, at 16 cm⁻¹, is too near zero to tell whether the crystal would distort.", "The remaining notes are on the crystal's structure and ground state.", "The ground state's band edges weren't searched for again with spin–orbit coupling, so its gap with that may be too wide.", "In r²SCAN+rVV10, a gap as narrow as this crystal's is often half the real one, or less."]}, "run_times": {"this_property": ["r²SCAN+rVV10 finite-difference Γ-point phonons with their ground state, 2 runs (20 atoms): 12 min (72 k-points) and 36 min (270 k-points) on 16 vCPUs (AMD EPYC).", "r²SCAN DFPT permittivity and Born charges with their ground state (20 atoms, 72 k-points, 120-point k-mesh for the density and further k-points of its own for the field's response): 5.4 min on 16 vCPUs (AMD EPYC).", "Together these used 14 vCPU-hours."]}}